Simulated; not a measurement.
{"formula": "AgPd(IO3)3", "space_group": "P-1", "property": "relaxed structure and ground state", "method": {"name": "revPBE", "program": "dft", "in_general": "The crystal is relaxed with density functional theory in a plane-wave PAW code, using revPBE, a GGA functional, with spin. DFT starts from a learned potential's guess (PET-MAD or PET-OMat) where that lies near the starting structure, and from the starting structure too where the guess goes far. A few collinear magnetic orders are tried wherever a moment survives, and the relaxation keeps the starting symmetry unless such an order lowers it. All this is at 0 K, for perfectly ordered crystals, without zero-point energy, spin–orbit coupling, a Hubbard U or long-range dispersion forces."}, "structure": {"cell": {"a": 7.852, "b": 9.373, "c": 8.723, "alpha": 63.92, "beta": 80.19, "gamma": 87.86}, "sites": [["Ag", "2i", 0.3725, 0.0964, 0.1884], ["Pd", "1a", 0, 0, 0], ["Pd", "1b", 0, 0, 0.5], ["I", "2i", 0.2708, 0.7033, 0.7194], ["I", "2i", 0.2445, 0.2271, 0.5957], ["I", "2i", 0.2952, 0.7371, 0.1903], ["O", "2i", 0.0697, 0.2077, 0.7835], ["O", "2i", 0.1626, 0.8996, 0.6731], ["O", "2i", 0.104, 0.2162, 0.4454], ["O", "2i", 0.2275, 0.6168, -0.0472], ["O", "2i", 0.2518, 0.9379, 0.0139], ["O", "2i", 0.2748, 0.4396, 0.4999], ["O", "2i", 0.3295, 0.8161, 0.3441], ["O", "2i", 0.4807, 0.2756, 0.8979], ["O", "2i", 0.4984, 0.7753, 0.6667]], "relaxed_in": "revPBE", "starting_structure": "a measured one from the Crystallography Open Database", "before_relaxation": {"space_group": "P-1", "cell": {"a": 7.315, "b": 7.991, "c": 8.575, "alpha": 63.75, "beta": 76.59, "gamma": 82.27}, "sites": [["Ag", "2i", 0.3167, 0.1786, 0.1575], ["Pd", "1a", 0, 0, 0], ["Pd", "1b", 0, 0, 0.5], ["I", "2i", 0.2465, 0.644, 0.768], ["I", "2i", 0.2798, 0.2091, 0.603], ["I", "2i", 0.3058, 0.7156, 0.2144], ["O", "2i", 0.0791, 0.2238, 0.7721], ["O", "2i", 0.0894, 0.8586, 0.731], ["O", "2i", 0.1405, 0.2263, 0.4422], ["O", "2i", 0.2136, 0.5601, 0.0035], ["O", "2i", 0.2738, 0.9311, 0.0134], ["O", "2i", 0.3214, 0.4513, 0.5092], ["O", "2i", 0.325, 0.8335, 0.3455], ["O", "2i", 0.4461, 0.3266, 0.8576], ["O", "2i", 0.4625, 0.7641, 0.6871]]}}, "values": {"volume_Å3_per_atom": 20.28, "density_g_per_cm3": 4.32, "formation_energy_eV_per_atom": -0.141, "band_gap_eV": 1.5, "least_direct_gap_eV": 1.51, "magnetic_order": "none"}, "measured": ["Measured at 173 K: a = 7.315 Å, b = 7.991 Å, c = 8.575 Å, α = 63.75°, β = 76.59° and γ = 82.27° (Sun et al., Inorganic Chemistry, 2010; COD 4316839). The relaxed volume is 29.9% larger. In the measured cell, the relaxed fractional coordinates put the farthest atom 0.70 Å from its measured place. One Ag atom's 6 nearest O in the measured crystal lie at a mean of 2.61 Å, and in the relaxed one the same atoms lie at a mean of 2.99 Å. One I atom's 3 nearest O in the measured crystal lie at a mean of 1.82 Å, and in the relaxed one the same atoms lie at a mean of 1.86 Å. Either the calculation or the measurement may be at fault, since published coordinates are often much less sure than the cell."], "notes_on_the_results": {"notes": ["Relaxed AgPd(IO₃)₃: space group P-1, 28 atoms in the primitive cell, 20.28 Å³ per atom, 4.32 g/cm³", "Neighbours: Ag has 4 O (2 at 2.37, 1 at 2.44 and 1 at 2.83 Å) [AgO₄, with angles of 63 to 175°; 2 more O at 3.25 to 3.34 Å]. Pd1 and Pd2 have 4 O at 2.03 to 2.05 Å [PdO₄ square]. I1, I2 and I3 have 3 O at 1.80 to 1.90 Å [IO₃ trigonal pyramid]. O1, O2 and O3 have 1 I at 1.89 to 1.90 Å and 1 Pd at 2.03 to 2.04 Å (I–O–Pd 118 to 125°). O4 and O6 have 1 I at 1.80 Å. O5 has 1 I at 1.90 Å, 1 Pd at 2.05 Å (I–O–Pd 118°) and 1 Ag at 2.83 Å. O7, O8 and O9 have 1 I at 1.82 to 1.85 Å and 1 Ag at 2.37 to 2.44 Å (I–O–Ag 108 to 125°). The shortest Ag–Pd distance is 3.48 Å.", "The strongest bonds, judged by their lengths, form layers, and the shortest contact between those is I–O at 2.89 Å.", "DFT ends in this structure from a learned potential's guess, which lay near the starting structure.", "Formation energy: −0.141 eV per atom, from fcc Ag (space group Fm-3m), fcc Pd (space group Fm-3m, ferromagnetic in revPBE, unlike the real metal), solid I₂ (space group Cmce) and O₂ molecules.", "Magnetism: no moments survive from a start with parallel spins.", "Band gap (revPBE): 1.50 eV, indirect, from the zone-boundary point k = (0.5, 0.5, 0.5) to the zone-boundary point k = (0.5, 0, 0). The least direct gap is 1.51 eV, at the zone-boundary point k = (0.5, 0, 0.5). Here k is in the reciprocal axes of the conventional cell."]}, "run_times": {"this_calculation": ["The learned potential PET-MAD, first guess at the structure, which DFT may not use (28 atoms): 18 s on 4 vCPUs (Intel Xeon).", "revPBE single point (28 atoms, 3×3×3 k-mesh, spin-polarised): 9 s on 16 vCPUs (AMD EPYC).", "revPBE relaxation, 3 runs (28 atoms): from 15 s (3×3×3 k-mesh, 6 steps) to 25 s (3×3×3 k-mesh, 15 steps) on 16 vCPUs (AMD EPYC), summing to 60 s.", "revPBE single point with band energies, 3 runs (28 atoms, 3×3×3 k-mesh): from 7 s (bands at 15 k-points) to 30 s (bands at 107 k-points) on 16 vCPUs, summing to 56 s.", "Together these used 35 vCPU-minutes."]}}